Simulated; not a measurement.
{"material": "P4₁2₁2 SiO₂(001) on Fm-3m TiN(100)", "what": "A dielectric film's permittivity, and the inverse capacitance of its ideal interface, calculated in r²SCAN+rVV10", "check_against_measurements": "The interface capacitance from this method failed its check against measurements, so it is only an ideal, abrupt interface's and shouldn't be taken for a real device's. On six measured capacitors it did worse than guessing, being about 60 m²/F too low for two of amorphous Al₂O₃, for which sapphire stood in, and from 7 too low to 9 too high for the others. The permittivities were far better than guessing, but also missed the bars that were set beforehand: the static one through a few crystals with soft modes, and the electronic one narrowly.", "cell": {"method": "Both lattices are from r²SCAN+rVV10 in VASP, and the electrode is strained to fit the film. This is the pair's smallest fit, whose faces needn't be those that would grow. The learned potential PET-MAD, with D3's dispersion, relaxed 32 placings and chose the endings and how the two lie. r²SCAN+rVV10 in our DFT code then relaxed the stack to 0.01 eV/Å, within any symmetry that it nearly had, and with the electrode's last 3 Å held where that potential left it. The DFT runs have no spin. It wasn't searched for unstable modes, and nothing tests whether the two would react.", "film": {"bulk_lattice_lengths_A": [4.954, 4.954, 6.855], "atoms": 90, "thickness_between_outer_atoms_A": 25.6, "plane_at_the_interface_before_relaxing": "2 Si and 2 O"}, "electrode": {"bulk_lattice_lengths_A": [4.233, 4.233, 4.233], "atoms": 50, "thickness_between_outer_atoms_A": 8.6, "plane_at_the_interface_before_relaxing": "5 Ti and 5 N", "strain_in_the_plane": "+4.7% and +4.7%"}, "shortest_distance_across": "1.71 Å, from the electrode's N to the film's Si"}, "definitions": "The permittivity is along the film's normal. For a film of thickness t, 1/C per area is t/(ε ε₀) plus this one interface's inverse capacitance, and a capacitor's other interface adds its own. t counts from where the film would begin if all its atoms had the density of its middle, and each Å by which that plane is moved into the film adds 11.29/ε m²/F. A negative value only means that the film acts thinner than t. The added oxide thickness is the same quantity in Å of SiO₂. The electrode's imperfect screening is included. A small part of that, the Fermi level's rise within its bands, was worked out from its levels outside the program. Here t counts from 1.26 Å above the electrode's highest atom. Our DFT code's own output counts t from the input's dielectric_boundary, midway between the two sides, and lacks that small part, so it prints another value.", "with_relaxed_ions": {"method": "r²SCAN+rVV10, on 4×4 k-points with 0.15 eV of Gaussian smearing. A charged sheet over the film draws in 3×10¹² electrons per cm², and the values come from a straight line through the potential's change in the film. The ions relax in its field, at 0 K, with the film free along its normal and in shear but clamped in its plane. Constant forces cancel those that the first relaxation left.", "program": "Our DFT code (PAW, 500 eV)", "known_error": "The permittivity was a median of 4% from measurements at room temperature, on 39 crystals, but four of the five measured above 30 came out 18 to 110% too high. The inverse capacitance failed its check, and in trials on about 40 stacks a thicker film, a tighter relaxation or an electrode's finer k-mesh moved it by up to 0.8 m²/F, but for one that then fell into another structure.", "errors_from_the_lines_bend_and_any_leak_alone": {"permittivity": 0.03, "inverse_capacitance_m2_per_F": 0.4}, "static_permittivity": 3.87, "inverse_interface_capacitance_m2_per_F": 0.4, "added_oxide_thickness_A": 0.1}, "with_frozen_ions": {"method": "r²SCAN+rVV10, on 4×4 k-points with 0.15 eV of Gaussian smearing. A charged sheet over the film draws in 3×10¹² electrons per cm², and the values come from a straight line through the potential's change in the film. The ions are frozen.", "program": "Our DFT code (PAW, 500 eV)", "known_error": "The permittivity was 5% too high on average, against 36 measured crystals. This inverse capacitance wasn't compared with measurements. A k-mesh twice as fine moved it by up to 0.3 m²/F on ten electrodes. VASP repeated it within 0.5 on five of the six stacks that had a value in both codes.", "errors_from_the_lines_bend_and_any_leak_alone": {"permittivity": 0.004, "inverse_capacitance_m2_per_F": 0.1}, "electronic_permittivity": 2.25, "inverse_interface_capacitance_m2_per_F": 3.9, "added_oxide_thickness_A": 1.3}, "bulk_crystal": {"method": "The dielectric response of the film's bulk crystal in r²SCAN+rVV10, along the film's normal, at 0 K and in a fixed cell", "program": "our DFT code", "known_error": "Against measurements, the electronic value was 5% too high on average (41 crystals). The static one was a median of 5% off (43), but up to 60% too high where a mode is soft, and over three times too high in rutile.", "pressure_at_this_lattice_GPa": -0.6, "static_permittivity": 3.85, "electronic_permittivity": 2.24}, "structure": {"about": "As relaxed above. The first 90 atoms are the film's.", "cell_in_the_plane_A": [[4.954, 4.954], [-4.954, 4.954]], "symbols": "O Si O O Si O O Si O O Si O O Si O O Si O O Si O O Si O O Si O O Si O O Si O O Si O O Si O O Si O O Si O O Si O O Si O O Si O O Si O O Si O O Si O O Si O O Si O O Si O O Si O O Si O O Si O O Si O O Si O O Si O Ti N Ti N Ti N Ti N Ti N Ti N Ti N Ti N Ti N Ti N Ti N Ti N Ti N Ti N Ti N Ti N Ti N Ti N Ti N Ti N Ti N Ti N Ti N Ti N Ti N", "positions_A": "-1.17 6.14 40.25; 2.06 1.19 40.53; 0.90 4.44 39.90; 1.60 1.95 39.11; 1.57 3.48 38.73; 3.04 4.07 38.42; 0.65 3.73 37.41; -0.86 9.10 37.21; -1.16 5.50 36.79; -1.23 8.02 36.06; -1.46 6.51 35.55; -2.98 6.32 35.03; -0.48 6.18 34.31; 1.14 1.00 33.69; 1.16 4.39 33.29; 1.58 1.94 32.46; 1.64 3.50 32.03; 3.16 3.88 31.62; 0.69 3.76 30.76; 4.09 4.08 30.32; -1.12 5.54 30.05; -1.28 7.99 29.15; -1.46 6.44 28.75; -2.98 6.17 28.28; -0.50 6.06 27.52; 1.14 0.99 26.91; 1.32 4.42 26.56; 1.68 1.97 25.75; 1.71 3.52 25.29; 3.17 3.94 24.74; 0.66 3.73 24.09; 4.07 4.04 23.40; -1.21 5.45 23.40; -1.33 7.85 22.35; -1.43 6.28 22.03; -2.87 5.88 21.41; -0.31 5.83 20.97; 1.36 1.32 20.02; 1.25 5.20 18.99; 2.10 2.69 19.53; 1.60 3.75 18.41; 2.70 4.01 17.23; 0.29 3.01 17.87; 3.89 4.61 16.30; -1.32 4.15 16.22; 1.67 1.84 41.84; 0.30 5.88 39.95; -3.27 4.58 40.15; 1.30 7.02 39.55; -3.27 3.56 38.95; -1.82 3.41 38.26; 0.63 8.81 37.76; -0.90 3.92 37.03; 4.06 5.62 36.56; -1.22 3.12 35.68; -1.36 1.55 35.29; 2.05 6.22 34.94; -0.43 1.22 34.01; 1.01 5.93 33.75; -3.57 4.42 33.28; 1.27 6.88 32.48; -3.35 3.43 32.02; -1.80 3.49 31.55; 0.67 8.80 30.77; -0.85 3.97 30.34; 3.92 5.57 29.75; -1.13 3.13 28.99; -1.36 1.61 28.51; 2.04 6.43 28.08; -0.42 1.28 27.24; 1.00 5.96 26.95; -3.66 4.42 26.39; 1.09 6.87 25.62; -3.44 3.40 25.16; -1.87 3.34 24.77; 0.66 8.80 23.86; -0.87 3.89 23.63; 3.87 5.47 22.68; -1.04 3.10 22.24; -1.27 1.66 21.56; 2.19 6.62 20.98; -0.23 1.47 20.34; 0.90 6.35 20.05; -3.44 5.12 18.88; 0.38 7.71 19.30; 1.19 8.63 18.24; -2.43 2.77 18.03; 0.34 8.85 16.85; -1.10 2.85 17.10; -0.90 1.32 16.44; -0.34 1.40 6.14; -2.32 2.40 6.00; -2.32 2.39 8.10; -0.34 1.40 8.09; -0.35 1.43 10.19; -2.32 2.39 10.16; -2.31 2.41 12.22; -0.35 1.41 12.25; -0.37 1.63 14.23; 2.60 7.35 14.27; -1.33 4.38 6.14; -3.31 5.37 6.00; -3.31 5.36 8.10; -1.33 4.38 8.09; -1.33 4.38 10.13; -3.32 5.36 10.17; -3.33 5.36 12.24; -1.33 4.38 12.24; -1.34 4.41 14.36; -3.30 5.38 14.32; 1.64 5.37 6.14; -0.34 6.36 6.00; -0.34 6.36 8.10; 1.64 5.37 8.09; 1.61 5.35 10.19; -0.34 6.36 10.17; -0.35 6.36 12.23; 1.63 5.36 12.26; 1.43 5.31 14.21; -0.34 6.34 14.34; 0.65 8.34 6.14; 3.62 4.38 6.00; 3.62 4.37 8.10; 0.65 8.34 8.09; 0.66 8.35 10.19; 3.62 4.38 10.21; 3.63 4.39 12.24; 0.65 8.34 12.27; 0.86 8.37 14.25; 3.64 4.34 14.63; -2.32 7.35 6.14; 0.65 3.39 6.00; 0.65 3.38 8.10; -2.32 7.35 8.09; -2.31 7.32 10.19; 0.65 3.38 10.16; 0.64 3.37 12.23; -2.32 7.35 12.27; -2.28 7.16 14.22; 0.66 3.38 14.31"}, "run_times": ["structure search with the learned potential PET-MAD and D3 (140 atoms): 306 s on 16 vCPUs (Intel Xeon).", "r²SCAN+rVV10 relaxation of the stack in our DFT code (140 atoms): 1,901 s on 16 vCPUs (AMD EPYC).", "r²SCAN+rVV10 gating of the stack with frozen ions in our DFT code (140 atoms): 614 s on 16 vCPUs (AMD EPYC).", "r²SCAN+rVV10 gating of the stack with relaxed ions in our DFT code (140 atoms): 2,540 s on 32 vCPUs (AMD EPYC).", "r²SCAN+rVV10 dielectric response of the bulk crystal in our DFT code (12 atoms): 39 s on 16 vCPUs (AMD EPYC)."]}